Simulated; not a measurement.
{"material": "amorphous La₂Si₂O₇", "defect": "interstitial Ag", "method": "These results are calculated by density functional theory, in the hybrid HSE06 unless a key names another functional. The film is modelled by 6 periodic cells, with no surface, which were chosen from 8 for a low energy, a wide gap and few dangling bonds. First the learned potential PET-MAD-S 1.6 quenched them from the melt at about 70 K/ps, with springs to keep hot anions from pairing. r²SCAN then aged each by keeping whichever of over 100 local disturbances lowered it, and r²SCAN+rVV10 relaxed it to zero stress. Plain r²SCAN then relaxed its atoms once more. Each site is a random hollow of a cell. The film only relaxes about the defect, and isn't melted or annealed with it, so an impurity that was there during growth may be bonded otherwise. The search can move the defect by a bond or more, and to another place at each charge. Our plane-wave PAW DFT code relaxed each charge at fixed volume and spin, first in r²SCAN (500 eV) from distorted starts and from the neighbouring charges' structures, and then in HSE06 (450 eV) from the best of those, and at some sites also from the bond that two holes make in the cell with nothing added, at Γ. Spin–orbit coupling and zero-point motion are left out. Charged cells have Kumagai and Oba's correction, and vertical levels that of Gake et al., both in our own code, with the film's dielectric constants from perturbation theory in r²SCAN, at Γ in one to three of its cells. A carrier that is trapped away from the defect gets a point charge of its own, even in a neutral cell. Where such a neutral has one pair and no spin, the defect's point charge is shifted by the dipole of the ions' moves. With a distant carrier the correction is rough, and can be off by more than the error stated below.", "known_error": "In our tests, mostly on vacancies, H and main-group guests in oxides and nitrides, a site's thermodynamic level in HSE06 moved by 0.05 eV in VASP at the same structures (root mean square), by 0.2 in a cell four times as large, and by 0.2 with 60% more starts, which moved a mean of six sites by 0.1. Most hardly moved, and a few by 1 eV or more. Those starts moved HSE06's vertical levels by 0.4 eV, and formation energies in both HSE06 and r²SCAN by 0.2, apart from two sites in Si₃N₄. Where we compared them, HSE06's gaps of such cells lay from about 1.5 eV under measured ones (SiO₂ and AlN) to about 1 over (Nb₂O₅), so whether a level near an edge is in a real film's gap isn't settled.", "check_against_measurements": "In HSE06, eleven vertical levels in amorphous oxides were 0.9 eV from measured absorption, photoemission and detrapping energies (root mean square), which misses our bar of 0.6, though an absorption also has the attraction that these leave out. The error in a change was 1.2 eV, against 2.1 for predicting none. HSE06's thermodynamic levels in two silicate glasses failed against redox potentials in melts: under 80% of pairs were in order, and changes were worse than predicting none. A melt compensates each charge and these cells don't, and the errors follow the defect's charge, by about 1 eV for each unit.", "definitions": "A level is the Fermi level at which two relaxed charges are equal in energy, whatever barrier lies between them. A vertical level keeps the atoms of its first charge, and has no attraction between electron and hole. Each method's edges are its own highest filled and lowest empty levels of the same cell with nothing added. They can be tail states, and they and the film's own traps can lie on the miscoordinated atoms that a fast quench leaves. U is the level at which a charge gains an electron less that at which it loses one. It is given only at sites where every carrier is on or beside the defect, and the spin on the Ag changes in both steps with no bond between anions made or broken, so its mean needn't be the difference of the mean levels. A carrier counts as spread if under about half of it lies in a sphere of 15 atoms' volume. So small a cell can't hold a shallow, hydrogen-like state. A state with no unpaired electron is spin-restricted. Each method has its own state of each charge, which is the lowest that it found before any correction, except that one with a spread carrier has to be 0.7 eV lower to count, and one with a carrier trapped elsewhere 0.5 eV. Charges that weren't tried can be lower, as the film itself can trap further carriers. A bond is any contact within 0.45 Å of the covalent radii's sum that no third atom bridges at over 80°. But two cations, or two anions, that have two N or O neighbours in common count as bonded only if they share a filled orbital near the gap. Formation energies have the Fermi level at the method's own valence edge, and exchange atoms with fcc Ag. They leave out what the glass itself gained, where undoing the defect shows a gain. If the Ag held all the change, its formal valence would be the charge. An atom's spin or share is that in its Voronoi cell. Where a state lists contacts between the film's cations, two that have an N or O neighbour in common appear only if they share a filled orbital near the gap. A real bond can be missing from that list.", "charges_tried": ["+3", "+2", "+1", "0", "−1"], "site": "5 of 6", "place_angstrom": [1.91, 3.35, 8.21], "the_host_cells_atoms_by_number_of_bonds_in_r2scan": {"La": {"7": 4, "8": 13, "9": 3}, "O": {"2": 2, "3": 37, "4": 31}, "Si": {"4": 20}}, "structure_before_relaxing_made_from_the_r2scan_host": {"lattice_angstrom": [[11.786, 0.058, 0.11], [0.051, 11.281, -0.24], [0.107, -0.241, 11.636]], "positions_angstrom": {"La1": [4.78, 4.21, 3.66], "La2": [4.64, 8.33, 8.77], "La3": [4.33, 10.48, 3.99], "La4": [0.31, 7.92, 4.21], "La5": [5.18, 3.74, 9.41], "La6": [7.48, 11.22, 8.01], "La7": [5.59, -0.11, 11.48], "La8": [0.71, 4.44, 2.29], "La9": [8.58, 6.7, 8.09], "La10": [9.68, 0.58, 11.57], "La11": [11.52, 8.8, 8.54], "La12": [2.45, 5.19, 6.98], "La13": [11.77, 4.0, 9.86], "La14": [10.41, 7.96, 0.88], "La15": [6.3, 6.34, 0.72], "La16": [2.99, 0.35, 8.51], "La17": [12.07, 11.17, 2.31], "La18": [8.87, 5.41, 3.88], "La19": [8.49, 3.2, 6.7], "La20": [7.99, 10.57, 2.6], "O21": [4.79, 10.36, 1.65], "O22": [6.49, 4.02, 1.76], "O23": [2.78, 7.4, 10.29], "O24": [6.23, 8.9, 3.96], "O25": [8.56, 5.87, 1.37], "O26": [8.06, 9.65, 6.59], "O27": [0.55, 6.13, 5.84], "O28": [2.44, 9.76, 0.33], "O29": [11.92, 0.78, 7.49], "O30": [6.97, 8.13, 9.32], "O31": [4.5, 5.45, 10.89], "O32": [4.48, 1.74, 5.13], "O33": [2.77, 1.44, 0.52], "O34": [9.53, 3.14, 4.54], "O35": [11.97, 8.89, 2.26], "O36": [10.41, 8.49, 6.34], "O37": [2.8, 3.29, 2.46], "O38": [3.59, 2.59, 7.53], "O39": [2.21, 9.66, 9.34], "O40": [0.2, 4.15, 7.41], "O41": [1.77, 1.69, 9.85], "O42": [11.02, 6.5, 8.27], "O43": [6.56, 6.21, 3.85], "O44": [0.2, 0.73, 0.2], "O45": [4.75, 5.94, 8.18], "O46": [3.5, 8.15, 1.96], "O47": [9.35, 1.18, 7.39], "O48": [9.44, 8.17, 9.94], "O49": [12.16, 8.43, 10.85], "O50": [7.64, 8.42, 0.37], "O51": [4.57, 5.13, 5.78], "O52": [6.71, 3.13, 4.75], "O53": [9.6, 1.11, 2.65], "O54": [2.24, 4.91, 9.64], "O55": [4.41, 5.82, 2.05], "O56": [9.76, 5.34, 6.28], "O57": [11.77, 2.39, 3.24], "O58": [9.77, 10.25, 0.97], "O59": [2.67, 7.62, 7.2], "O60": [8.24, 7.52, 5.2], "O61": [10.84, 5.45, 0.23], "O62": [4.05, 9.81, 6.74], "O63": [7.81, 10.37, 10.43], "O64": [10.66, 1.94, 9.59], "O65": [0.79, 3.28, 0.23], "O66": [5.9, 7.36, 6.23], "O67": [2.18, 6.11, 0.66], "O68": [10.77, 6.39, 3.15], "O69": [6.58, 1.52, 6.77], "O70": [6.47, 0.42, 4.32], "O71": [4.89, 1.89, 2.09], "O72": [7.13, 4.95, 10.31], "O73": [6.96, 5.07, 7.14], "O74": [2.68, 8.84, 4.7], "O75": [7.47, 2.58, 9.24], "O76": [2.68, 0.6, 3.01], "O77": [1.42, 9.88, 6.72], "O78": [2.5, 3.5, 5.28], "O79": [9.9, 3.74, 2.1], "O80": [10.26, 10.76, 8.91], "O81": [7.21, 1.38, 1.05], "O82": [5.1, -0.34, 9.29], "O83": [2.03, 6.26, 3.23], "O84": [5.51, 2.39, 11.3], "O85": [0.24, 10.82, 4.57], "O86": [9.04, 3.42, 11.34], "O87": [2.29, 0.83, 6.03], "O88": [9.29, 4.47, 8.9], "O89": [9.38, 9.58, 4.1], "O90": [4.91, 8.66, 11.22], "Si91": [6.12, 2.6, 1.15], "Si92": [6.63, 7.56, 4.73], "Si93": [2.94, 5.83, 10.77], "Si94": [0.93, 11.26, 5.9], "Si95": [3.02, 6.6, 2.03], "Si96": [10.56, 0.88, 8.4], "Si97": [10.17, 2.49, 3.23], "Si98": [5.58, 5.83, 6.78], "Si99": [6.15, 1.7, 5.23], "Si100": [3.16, 2.26, 5.98], "Si101": [2.76, 8.93, 6.3], "Si102": [3.22, 1.8, 2.07], "Si103": [3.91, 9.25, 0.87], "Si104": [1.92, 8.78, 10.65], "Si105": [1.44, 1.59, 11.42], "Si106": [9.08, 8.95, 5.56], "Si107": [8.24, 3.81, 9.94], "Si108": [8.0, 8.72, 10.49], "Si109": [11.24, 5.53, 6.93], "Si110": [9.53, 4.71, 0.82], "Ag111": [1.91, 3.35, 8.21]}}, "gap_in_hse06_ev": 5.53, "gap_in_r2scan_ev": 4.51, "levels": [{"charges": "+3/+2", "above_valence_edge_in_hse06_ev": 1.73, "below_conduction_edge_in_hse06_ev": 3.8, "above_valence_edge_in_r2scan_ev": 0.88, "notes_on_hse06": ["Here a carrier lies mainly on the film's atoms beyond the defect's first neighbours at charge +3, in a trap that the film has anyway or that the defect made."]}, {"charges": "+2/+1", "above_valence_edge_in_hse06_ev": 0.79, "below_conduction_edge_in_hse06_ev": 4.74, "above_valence_edge_in_r2scan_ev": 0.4}, {"charges": "+1/0", "above_valence_edge_in_hse06_ev": 4.54, "below_conduction_edge_in_hse06_ev": 0.99, "above_valence_edge_in_r2scan_ev": 3.82}, {"charges": "0/−1", "above_valence_edge_in_hse06_ev": 3.9, "below_conduction_edge_in_hse06_ev": 1.63, "above_valence_edge_in_r2scan_ev": 3.24}, {"charges": "+3/+1", "above_valence_edge_in_hse06_ev": 1.26, "below_conduction_edge_in_hse06_ev": 4.27, "above_valence_edge_in_r2scan_ev": 0.64, "notes_on_hse06": ["Here a carrier lies mainly on the film's atoms beyond the defect's first neighbours at charge +3, in a trap that the film has anyway or that the defect made."]}, {"charges": "+1/−1", "above_valence_edge_in_hse06_ev": 4.22, "below_conduction_edge_in_hse06_ev": 1.31, "above_valence_edge_in_r2scan_ev": 3.53}], "vertical_levels": [{"from_charge": "+2", "to_charge": "+3", "above_valence_edge_in_hse06_ev": -1.07, "below_conduction_edge_in_hse06_ev": 6.6, "notes_on_hse06": ["Here it lies within the valence band."]}, {"from_charge": "+2", "to_charge": "+1", "above_valence_edge_in_hse06_ev": 2.52, "below_conduction_edge_in_hse06_ev": 3.01}, {"from_charge": "+1", "to_charge": "+2", "above_valence_edge_in_hse06_ev": -0.56, "below_conduction_edge_in_hse06_ev": 6.09, "notes_on_hse06": ["Here it lies within the valence band."]}, {"from_charge": "0", "to_charge": "+1", "above_valence_edge_in_hse06_ev": 2.31, "below_conduction_edge_in_hse06_ev": 3.22}, {"from_charge": "0", "to_charge": "−1", "above_valence_edge_in_hse06_ev": 4.97, "below_conduction_edge_in_hse06_ev": 0.56}, {"from_charge": "−1", "to_charge": "0", "above_valence_edge_in_hse06_ev": 2.79, "below_conduction_edge_in_hse06_ev": 2.74}], "u_by_charge_in_hse06_ev": {"+1": 3.74, "0": -0.63}, "states_in_hse06": [{"charge": "+3", "unpaired_electrons": 0, "carriers": "some trapped elsewhere in the film", "lowest_of_the_charges_tried_at_fermi_levels": "below 1.26 eV", "formation_energy_in_r2scan_ev": -1.82, "correction_included_in_hse06_ev": 1.59, "bonds_of_the_added_Ag": "O at 2.19, O at 2.25, O at 2.49 Å", "new_bonds_between_anions": ["O35–O58 at 1.46 Å"], "trapped_pairs": [{"what": "two holes, in a new bond", "mainly_on": [{"atom": "O35", "from_the_added_atom_angstrom": 5.4, "bonds": "O at 1.46, La at 2.36, La at 2.38, La at 2.46 Å"}, {"atom": "O58", "from_the_added_atom_angstrom": 5.3, "bonds": "O at 1.46, La at 2.44, La at 2.71 Å"}]}], "other_minima": [{"uncorrected_energy_over_this_in_hse06_ev": 1.04, "unpaired_electrons": 2}, {"uncorrected_energy_over_this_in_hse06_ev": 1.55, "unpaired_electrons": 0, "carriers": "on or beside the defect"}, {"uncorrected_energy_over_this_in_hse06_ev": 1.56, "unpaired_electrons": 2}], "unpaired_electrons_tried_in_either_method": [0, 2], "starts": {"HSE06": 5, "r²SCAN": 33}, "largest_force_ev_per_angstrom": 0.03, "relaxed_positions_of_atoms_that_moved_over_0.15_angstrom": {"La1": [4.91, 4.33, 3.48], "La2": [4.7, 8.35, 8.97], "La3": [4.21, 10.56, 4.13], "La5": [4.87, 3.83, 9.75], "La6": [7.58, 11.12, 7.81], "La8": [0.69, 4.51, 2.15], "La9": [8.22, 6.35, 8.72], "La10": [9.49, 0.74, 11.39], "La11": [11.11, 8.75, 8.46], "La12": [2.34, 5.37, 7.26], "La13": [11.76, 3.84, 9.84], "La14": [10.44, 7.69, 0.81], "La15": [6.29, 6.54, 0.82], "La16": [3.18, 0.37, 8.4], "La17": [12.34, 11.29, 2.27], "La19": [8.69, 3.18, 6.49], "La20": [8.11, 10.37, 3.2], "O21": [4.46, 10.58, 1.71], "O22": [6.24, 4.14, 1.48], "O23": [2.61, 7.49, 10.29], "O24": [6.13, 8.9, 3.76], "O25": [8.56, 5.8, 1.16], "O26": [8.12, 8.53, 7.51], "O27": [0.57, 6.49, 6.24], "O28": [2.19, 9.87, 0.33], "O29": [11.88, 0.22, 7.58], "O30": [6.92, 7.68, 10.31], "O31": [4.46, 5.75, 10.98], "O32": [4.63, 1.99, 5.23], "O33": [2.52, 1.41, 0.82], "O34": [9.54, 2.96, 4.36], "O36": [10.36, 8.5, 6.11], "O37": [2.78, 3.44, 2.62], "O38": [4.04, 2.68, 7.82], "O39": [2.5, 9.77, 9.34], "O40": [0.21, 4.32, 7.48], "O41": [1.93, 1.6, 9.92], "O42": [10.58, 6.46, 8.31], "O43": [6.72, 6.26, 3.36], "O44": [0.05, 0.74, 0.18], "O45": [5.32, 6.04, 8.18], "O46": [3.13, 8.36, 2.06], "O47": [9.48, 1.21, 7.28], "O48": [9.44, 8.04, 10.3], "O49": [12.07, 8.67, 10.66], "O50": [8.06, 8.67, 0.95], "O51": [4.84, 4.52, 6.09], "O52": [6.83, 3.18, 4.47], "O53": [9.67, 0.94, 2.43], "O55": [4.36, 6.14, 2.16], "O56": [10.01, 5.24, 5.97], "O58": [10.55, 9.35, 2.6], "O59": [3.09, 7.49, 7.3], "O60": [8.15, 7.65, 4.91], "O63": [7.87, 10.24, 10.68], "O64": [10.83, 1.76, 9.56], "O66": [5.64, 6.96, 5.64], "O67": [2.1, 6.22, 0.74], "O68": [10.82, 6.36, 2.99], "O69": [6.84, 1.56, 6.57], "O70": [6.39, 0.45, 4.16], "O71": [4.83, 2.06, 2.17], "O72": [7.1, 4.47, 10.13], "O73": [7.34, 5.23, 6.75], "O74": [2.82, 8.68, 4.76], "O75": [7.81, 1.82, 9.63], "O76": [2.64, 0.82, 3.29], "O77": [1.35, 9.36, 6.69], "O78": [2.6, 3.6, 5.76], "O80": [9.9, 10.75, 8.88], "O81": [7.15, 1.53, 0.98], "O82": [5.36, -0.56, 9.26], "O84": [5.25, 2.22, 11.29], "O85": [0.33, 10.55, 4.54], "O86": [9.18, 3.27, 11.27], "O87": [2.31, 0.4, 6.16], "O88": [9.21, 4.04, 8.78], "O89": [8.34, 10.18, 5.49], "O90": [4.73, 8.74, 11.4], "Si91": [5.97, 2.63, 1.06], "Si92": [6.56, 7.5, 4.39], "Si93": [2.87, 6.0, 10.87], "Si94": [0.99, 10.83, 5.96], "Si95": [2.9, 6.77, 2.14], "Si97": [10.15, 2.36, 3.03], "Si98": [5.82, 5.71, 6.68], "Si99": [6.29, 1.79, 5.06], "Si100": [4.0, 3.06, 6.27], "Si101": [2.9, 8.77, 6.35], "Si102": [3.17, 1.92, 2.23], "Si103": [3.65, 9.43, 0.96], "Si104": [1.84, 8.95, 10.54], "Si106": [8.77, 8.71, 6.03], "Si107": [8.25, 3.34, 9.88], "Si108": [8.08, 8.65, 10.95], "Si109": [11.16, 5.66, 6.99], "Ag111": [1.09, 2.22, 4.96]}}, {"charge": "+2", "unpaired_electrons": 1, "carriers": "on or beside the defect", "formation_energy_in_r2scan_ev": -0.94, "correction_included_in_hse06_ev": 0.83, "bonds_of_the_added_Ag": "O at 2.09, O at 2.14, O at 2.16, O at 2.31, O at 2.36 Å", "atoms_with_most_spin": [{"atom": "Ag111", "spin": 0.51}, {"atom": "O76", "spin": 0.15, "from_the_added_atom_angstrom": 2.2, "bonds": "Si at 1.64, Ag at 2.16, La at 2.59, La at 2.77 Å"}, {"atom": "O87", "spin": 0.13, "from_the_added_atom_angstrom": 2.1, "bonds": "Si at 1.63, Ag at 2.14, La at 2.54, La at 2.96 Å"}], "other_minima": [{"uncorrected_energy_over_this_in_hse06_ev": 0.11, "unpaired_electrons": 1}, {"uncorrected_energy_over_this_in_hse06_ev": 2.55, "unpaired_electrons": 1, "carriers": "some trapped elsewhere in the film"}], "unpaired_electrons_tried_in_either_method": [1], "starts": {"HSE06": 4, "r²SCAN": 26}, "largest_force_ev_per_angstrom": 0.049, "relaxed_positions_of_atoms_that_moved_over_0.15_angstrom": {"La1": [5.02, 4.21, 3.47], "La5": [5.24, 3.77, 9.62], "La8": [0.65, 4.55, 2.14], "La12": [2.34, 5.34, 7.26], "La16": [3.02, 0.38, 8.35], "La17": [11.93, 11.05, 2.2], "O21": [4.62, 10.45, 1.64], "O24": [6.11, 8.79, 3.88], "O26": [7.78, 9.72, 6.45], "O27": [0.58, 6.27, 5.96], "O29": [11.91, 0.35, 7.54], "O32": [4.65, 1.97, 5.19], "O34": [9.7, 3.2, 4.61], "O36": [10.07, 8.43, 6.53], "O37": [2.76, 3.22, 2.73], "O38": [4.17, 2.56, 7.82], "O43": [6.62, 6.16, 3.57], "O51": [4.73, 4.46, 6.0], "O52": [6.92, 3.12, 4.53], "O59": [2.86, 7.54, 7.22], "O60": [8.01, 7.43, 5.28], "O66": [5.54, 6.96, 5.85], "O69": [6.81, 1.58, 6.62], "O74": [2.76, 8.68, 4.64], "O77": [1.26, 9.45, 6.54], "O78": [2.51, 3.37, 5.93], "O80": [10.06, 10.8, 8.96], "O84": [5.52, 2.24, 11.31], "O85": [0.12, 10.64, 4.49], "O87": [2.22, 0.43, 5.94], "O89": [9.26, 9.38, 4.11], "Si92": [6.5, 7.42, 4.58], "Si94": [0.86, 10.91, 5.85], "Si98": [5.61, 5.63, 6.8], "Si99": [6.34, 1.73, 5.09], "Si100": [4.01, 2.97, 6.3], "Si101": [2.78, 8.79, 6.23], "Si106": [8.84, 8.88, 5.58], "Ag111": [1.85, 1.98, 4.51]}}, {"charge": "+1", "unpaired_electrons": 0, "carriers": "on or beside the defect", "lowest_of_the_charges_tried_at_fermi_levels": "above 1.26 eV and below 4.22 eV", "formation_energy_in_r2scan_ev": -0.54, "correction_included_in_hse06_ev": 0.31, "bonds_of_the_added_Ag": "O at 2.15, O at 2.17, O at 2.48 Å", "unpaired_electrons_tried_in_either_method": [0, 2], "starts": {"HSE06": 3, "r²SCAN": 21}, "largest_force_ev_per_angstrom": 0.039, "relaxed_positions_of_atoms_that_moved_over_0.15_angstrom": {"La1": [4.97, 4.24, 3.44], "La5": [5.22, 3.73, 9.63], "La8": [0.67, 4.53, 2.13], "La12": [2.36, 5.3, 7.25], "La16": [3.05, 0.36, 8.35], "La19": [8.67, 3.21, 6.7], "O22": [6.44, 3.99, 1.58], "O24": [6.1, 8.83, 3.91], "O26": [7.82, 9.69, 6.53], "O27": [0.61, 6.24, 5.94], "O29": [11.94, 0.29, 7.57], "O32": [4.69, 1.94, 5.16], "O34": [9.71, 3.19, 4.57], "O36": [10.1, 8.41, 6.51], "O37": [2.78, 3.35, 2.65], "O38": [4.23, 2.52, 7.8], "O41": [1.92, 1.61, 9.86], "O43": [6.63, 6.19, 3.56], "O46": [3.32, 8.22, 1.95], "O51": [4.81, 4.42, 5.99], "O52": [6.93, 3.14, 4.48], "O59": [2.9, 7.49, 7.2], "O60": [8.01, 7.45, 5.28], "O64": [10.81, 1.9, 9.53], "O66": [5.55, 6.94, 5.86], "O69": [6.87, 1.58, 6.57], "O73": [7.12, 5.11, 7.08], "O74": [2.81, 8.69, 4.65], "O77": [1.27, 9.38, 6.54], "O78": [2.57, 3.39, 5.93], "O80": [10.07, 10.79, 8.97], "O84": [5.47, 2.2, 11.31], "O85": [0.17, 10.62, 4.52], "O87": [2.31, 0.36, 6.03], "O89": [9.25, 9.43, 4.14], "Si92": [6.49, 7.45, 4.58], "Si94": [0.94, 10.89, 5.87], "Si98": [5.64, 5.6, 6.78], "Si99": [6.37, 1.75, 5.05], "Si100": [4.04, 2.93, 6.27], "Si101": [2.82, 8.76, 6.25], "Si106": [8.85, 8.89, 5.6], "Ag111": [1.18, 2.2, 4.8]}}, {"charge": "0", "unpaired_electrons": 1, "carriers": "on or beside the defect", "formation_energy_in_r2scan_ev": 3.28, "bonds_of_the_added_Ag": "O at 2.30, O at 2.49, La at 2.92, La at 3.16, La at 3.30 Å", "atoms_with_most_spin": [{"atom": "Ag111", "spin": 0.45}], "other_minima": [{"uncorrected_energy_over_this_in_hse06_ev": 0.27, "unpaired_electrons": 1}, {"uncorrected_energy_over_this_in_hse06_ev": 0.27, "unpaired_electrons": 1, "carriers": "some trapped elsewhere in the film"}], "unpaired_electrons_tried_in_either_method": [1], "starts": {"HSE06": 3, "r²SCAN": 20}, "largest_force_ev_per_angstrom": 0.038, "relaxed_positions_of_atoms_that_moved_over_0.15_angstrom": {"La1": [5.07, 4.1, 3.54], "La2": [4.48, 8.09, 9.3], "La3": [4.4, 10.24, 4.16], "La4": [0.56, 8.12, 4.05], "La5": [5.23, 3.85, 9.1], "La6": [8.05, 11.07, 7.8], "La7": [6.37, -0.84, 12.33], "La8": [0.92, 4.55, 1.7], "La9": [8.41, 6.47, 8.25], "La10": [9.53, 0.72, 11.6], "La12": [2.42, 5.48, 6.17], "La13": [11.6, 4.22, 9.77], "La14": [10.15, 8.09, 0.88], "La15": [6.23, 6.33, 0.57], "La16": [3.64, 0.26, 9.36], "La17": [12.44, 11.54, 2.41], "La18": [9.48, 5.69, 3.89], "La19": [8.43, 3.19, 6.51], "La20": [8.96, 10.74, 3.29], "O21": [4.5, 10.26, 1.86], "O22": [5.97, 3.96, 1.18], "O23": [2.42, 7.27, 10.52], "O24": [6.15, 8.7, 4.15], "O26": [8.87, 8.7, 7.48], "O27": [0.13, 6.12, 5.39], "O28": [2.18, 9.51, 0.67], "O29": [12.07, 1.19, 7.36], "O30": [6.85, 7.86, 9.43], "O31": [4.39, 5.57, 10.68], "O32": [4.79, 1.31, 5.12], "O33": [2.18, 1.43, 0.8], "O34": [9.73, 3.31, 4.47], "O35": [11.04, 9.53, 2.65], "O36": [10.96, 8.67, 5.97], "O37": [3.04, 3.39, 2.36], "O38": [4.33, 1.99, 7.67], "O39": [2.22, 9.63, 9.67], "O40": [0.28, 4.34, 7.22], "O41": [1.72, 1.4, 9.91], "O42": [10.92, 6.54, 8.12], "O43": [7.19, 6.12, 3.96], "O44": [-0.06, 0.44, 0.16], "O45": [4.6, 6.1, 7.84], "O46": [3.17, 8.3, 2.65], "O47": [9.51, 1.45, 7.43], "O48": [9.42, 7.87, 10.07], "O49": [11.92, 8.53, 11.0], "O50": [7.48, 8.43, 0.25], "O51": [4.73, 5.59, 5.33], "O52": [6.84, 2.88, 4.53], "O53": [9.93, 1.34, 2.58], "O54": [1.81, 4.71, 10.9], "O55": [4.79, 6.19, 2.49], "O56": [9.58, 5.37, 6.3], "O57": [12.02, 2.7, 3.16], "O58": [8.8, 10.5, 1.07], "O59": [2.07, 7.63, 7.44], "O60": [8.64, 7.98, 4.84], "O61": [10.73, 5.63, 0.08], "O62": [3.98, 9.59, 7.44], "O63": [8.03, 10.2, 10.11], "O64": [10.8, 2.01, 9.65], "O65": [0.16, 3.02, 0.09], "O66": [6.6, 7.19, 6.32], "O67": [2.57, 6.3, 1.16], "O68": [11.17, 6.69, 2.68], "O69": [7.03, 1.14, 6.41], "O70": [6.69, 0.23, 3.86], "O71": [4.79, 1.64, 1.59], "O72": [7.19, 4.95, 10.15], "O73": [6.66, 4.74, 7.16], "O74": [2.75, 8.86, 5.18], "O76": [2.81, 0.76, 3.16], "O77": [1.37, 10.09, 7.02], "O78": [3.25, 3.34, 5.56], "O79": [10.05, 3.98, 2.06], "O80": [10.45, 10.87, 8.63], "O81": [7.06, 1.59, 0.41], "O82": [5.07, -1.04, 10.4], "O83": [2.32, 6.05, 3.7], "O84": [4.97, 2.26, 10.76], "O85": [0.55, 11.0, 4.63], "O87": [2.61, 0.72, 6.17], "O88": [9.31, 4.31, 8.83], "O89": [8.95, 10.44, 5.63], "O90": [4.67, 7.98, 11.91], "Si91": [5.72, 2.52, 0.5], "Si92": [7.01, 7.51, 4.74], "Si93": [2.88, 5.84, 11.17], "Si94": [1.15, 11.4, 6.04], "Si95": [3.29, 6.66, 2.6], "Si96": [10.78, 1.08, 8.35], "Si97": [10.43, 2.75, 3.15], "Si98": [5.63, 5.88, 6.61], "Si99": [6.43, 1.38, 4.95], "Si100": [3.69, 1.95, 6.17], "Si101": [2.61, 8.99, 6.79], "Si103": [3.65, 9.06, 1.26], "Si104": [1.71, 8.73, 10.87], "Si105": [1.03, 1.41, 11.36], "Si106": [9.4, 8.95, 5.98], "Si108": [7.99, 8.58, 10.35], "Si109": [11.13, 5.61, 6.79], "Ag111": [2.24, 3.09, 8.44]}}, {"charge": "−1", "unpaired_electrons": 0, "carriers": "on or beside the defect", "lowest_of_the_charges_tried_at_fermi_levels": "above 4.22 eV", "formation_energy_in_r2scan_ev": 6.52, "correction_included_in_hse06_ev": -0.02, "bonds_of_the_added_Ag": "O at 2.51, La at 2.89, La at 3.00, La at 3.11 Å", "other_minima": [{"uncorrected_energy_over_this_in_hse06_ev": 0.3, "unpaired_electrons": 0}], "unpaired_electrons_tried_in_either_method": [0], "starts": {"HSE06": 2, "r²SCAN": 17}, "largest_force_ev_per_angstrom": 0.032, "relaxed_positions_of_atoms_that_moved_over_0.15_angstrom": {"La1": [5.02, 4.13, 3.61], "La2": [4.48, 8.1, 9.33], "La3": [4.39, 10.25, 4.15], "La4": [0.57, 8.08, 4.06], "La5": [5.22, 3.85, 9.08], "La6": [8.05, 11.08, 7.78], "La7": [6.34, -0.82, 12.33], "La8": [0.9, 4.55, 1.71], "La9": [8.39, 6.48, 8.27], "La10": [9.52, 0.73, 11.62], "La12": [2.37, 5.37, 6.25], "La13": [11.65, 4.16, 9.74], "La14": [10.15, 8.09, 0.88], "La15": [6.21, 6.32, 0.59], "La16": [3.62, 0.29, 9.32], "La17": [12.43, 11.54, 2.47], "La18": [9.47, 5.7, 3.87], "La19": [8.41, 3.2, 6.51], "La20": [8.93, 10.69, 3.28], "O21": [4.47, 10.27, 1.85], "O22": [5.97, 3.97, 1.22], "O23": [2.42, 7.23, 10.52], "O24": [6.2, 8.75, 4.14], "O26": [8.85, 8.71, 7.47], "O27": [0.07, 6.1, 5.36], "O28": [2.16, 9.48, 0.67], "O29": [12.06, 1.19, 7.39], "O30": [6.85, 7.9, 9.42], "O31": [4.38, 5.53, 10.74], "O32": [4.82, 1.24, 5.13], "O33": [2.15, 1.41, 0.86], "O34": [9.7, 3.33, 4.48], "O35": [11.05, 9.52, 2.69], "O36": [10.98, 8.67, 5.98], "O37": [3.02, 3.4, 2.39], "O38": [4.57, 1.9, 7.65], "O39": [2.22, 9.58, 9.66], "O40": [0.13, 4.3, 7.17], "O41": [1.69, 1.3, 9.97], "O42": [10.89, 6.56, 8.09], "O43": [7.18, 6.16, 3.95], "O44": [-0.09, 0.4, 0.23], "O45": [4.65, 6.16, 7.89], "O46": [3.17, 8.31, 2.67], "O47": [9.51, 1.46, 7.44], "O48": [9.41, 7.9, 10.08], "O49": [11.92, 8.49, 10.99], "O50": [7.45, 8.45, 0.25], "O51": [4.68, 5.68, 5.37], "O52": [6.8, 2.9, 4.52], "O53": [9.89, 1.33, 2.62], "O54": [1.77, 4.7, 11.02], "O55": [4.78, 6.2, 2.51], "O56": [9.49, 5.42, 6.28], "O57": [11.99, 2.7, 3.18], "O58": [8.85, 10.47, 1.06], "O59": [2.04, 7.61, 7.38], "O60": [8.66, 8.01, 4.83], "O61": [10.72, 5.61, 0.05], "O62": [3.98, 9.55, 7.44], "O63": [8.01, 10.22, 10.12], "O65": [0.14, 2.98, 0.12], "O66": [6.61, 7.23, 6.32], "O67": [2.56, 6.33, 1.19], "O68": [11.17, 6.68, 2.66], "O69": [7.12, 1.12, 6.32], "O70": [6.7, 0.26, 3.76], "O71": [4.77, 1.65, 1.61], "O72": [7.2, 4.96, 10.16], "O73": [6.65, 4.77, 7.13], "O74": [2.74, 8.91, 5.17], "O76": [2.81, 0.77, 3.21], "O77": [1.4, 10.1, 7.05], "O78": [3.42, 3.33, 5.53], "O79": [10.04, 3.97, 2.05], "O80": [10.43, 10.85, 8.62], "O81": [7.05, 1.6, 0.44], "O82": [5.03, -1.01, 10.42], "O83": [2.3, 6.04, 3.72], "O84": [4.98, 2.28, 10.78], "O85": [0.6, 11.03, 4.67], "O87": [2.64, 0.77, 6.26], "O88": [9.32, 4.31, 8.84], "O89": [9.0, 10.45, 5.63], "O90": [4.67, 7.98, 11.92], "Si91": [5.71, 2.54, 0.53], "Si92": [7.02, 7.54, 4.73], "Si93": [2.87, 5.81, 11.2], "Si94": [1.18, 11.43, 6.09], "Si95": [3.27, 6.67, 2.63], "Si96": [10.77, 1.07, 8.36], "Si97": [10.4, 2.75, 3.16], "Si98": [5.61, 5.93, 6.63], "Si99": [6.44, 1.38, 4.89], "Si100": [3.79, 1.95, 6.23], "Si101": [2.61, 8.99, 6.78], "Si103": [3.63, 9.06, 1.26], "Si104": [1.7, 8.7, 10.86], "Si105": [1.01, 1.37, 11.41], "Si106": [9.42, 8.95, 5.99], "Si108": [7.98, 8.61, 10.36], "Si109": [11.06, 5.61, 6.77], "Ag111": [2.36, 3.21, 8.48]}}]}